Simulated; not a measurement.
{"material": "amorphous Hf₀.₆Si₀.₄O₁.₂₂N₀.₅₂ on 4H-SiC", "family": "amorphous insulators on GaN and silicon carbide", "design": {"channel": "4H-SiC", "host": "Hf", "guest": "Si", "share": 0.4, "nitrogen": 0.3}, "what": "one periodic stack of amorphous Hf₀.₆Si₀.₄O₁.₂₂N₀.₅₂ and 4H-SiC(0001), with two interfaces", "formula": "Hf24C120H24N24O56Si136", "method": "Quenched from the melt with the learned potential PET-MAD, and partly relaxed in r²SCAN with the channel's inner planes held. The barriers use this stack's line-up, HSE06 edges for the channel, and dielectric-dependent PBE0 edges for the vibrating glass. The channel is two mirrored halves, whose backs are capped with hydrogen and face each other across a gap.", "check_against_measurements": {"summary": "Barriers for holes were compared with 18 photoemission values from three groups, mostly of simple oxides on GaN. A change of insulator within one group's values was 0.63 eV off, against 1.03 eV for predicting no change, but among the metal oxides alone it was hardly better than predicting no change. Barriers for electrons failed the same check (1.6 eV off, no better than no change), and oxynitrides, the interface's own dipole and the other properties are unchecked.", "properties": {"barrier for holes": {"bar": "missed, with an error in a change of 0.63 eV, where 0.5 was allowed and predicting no change gives 1.03", "least_change_taken_as_resolved": "0.65 eV"}}, "failed": {"barrier for electrons": "an error in a change of 1.63 eV, against a bar of 0.50 and 1.60 for predicting no change"}}, "known_limit": "Against 12 measured cases on GaN and SiC, ten of this method's conduction edges were within about 0.8 eV, as often high as low. MgO's was about 3 eV too low, and that of an oxide of Al and Ti 1.5 eV too high. So a change in the barrier for electrons between insulators was no better than predicting none.", "caveats": ["By our own rule, a cell is partly crystallised if its cations' strongest Bragg peak is over half a perfect crystal's. Glassy ones have 0.15 to 0.4 of it, and some lie between.", "The hybrid's gaps of these glasses can miss those of real films by about 2 eV either way. Silica's is 9.9 eV against a measured 8.9 (Afanas'ev and Stesmans, 2000), and MgO's barriers on GaN are 2.3 eV for holes and 0.1 for electrons, against a measured 1.2 and 2.8 (Supardan and colleagues, 2019)."], "against_photoemission": "This very pair wasn't compared. In the check's HfO₂ on 4H-SiC, the insulator's conduction edge over the channel's valence edge is 0.23 eV above one group's measured value, and the barrier for holes is 0.57 eV above one group's measured value. Nitrogen moves the valence edge, and this design may miss by another amount.", "quench_ps": 13.8, "partly_crystallised": false, "strongest_bragg_peak_of_the_cations": 0.21, "barriers_ev": {"electrons": 0.942, "holes": 1.065}, "r2scan_gap_at_one_k_point_ev": 3.08, "largest_force_left_ev_angstrom": 0.089, "structure_from_learned_potential": {"lattice_angstrom": [[9.228, 5.328, 0.0], [-9.228, 5.328, 0.0], [0.0, 0.0, 45.275]], "sites_fractional": [["Si", 0.997, 0.5003, 0.6069], ["Si", 0.162, 0.8296, 0.6061], ["Si", 0.0005, 0.002, 0.6043], ["Si", 0.168, 0.3368, 0.6034], ["Si", 0.333, 0.6679, 0.6057], ["Si", 0.3321, 0.1731, 0.6068], ["Si", 0.5012, 0.5019, 0.6024], ["Si", 0.667, 0.8334, 0.6045], ["Si", 0.4978, 0.0033, 0.6065], ["Si", 0.6669, 0.3303, 0.6087], ["Si", 0.8299, 0.6648, 0.604], ["Si", 0.8338, 0.1657, 0.6061], ["C", 0.1643, 0.6652, 0.5921], ["C", 0.3291, 0.0012, 0.5933], ["C", 0.167, 0.1689, 0.5907], ["C", 0.3342, 0.5037, 0.5901], ["C", 0.4998, 0.8364, 0.5924], ["C", 0.5019, 0.3326, 0.5919], ["C", 0.6674, 0.6682, 0.5898], ["C", 0.8327, 0.0002, 0.5915], ["C", 0.6662, 0.166, 0.5925], ["C", 0.8308, 0.498, 0.5924], ["C", 0.9982, 0.8317, 0.5917], ["C", 0.9989, 0.3351, 0.5922], ["Si", 0.1659, 0.666, 0.55], ["Si", 0.3325, 0.0005, 0.5504], ["Si", 0.1673, 0.1671, 0.5494], ["Si", 0.3333, 0.5009, 0.549], ["Si", 0.5, 0.8342, 0.55], ["Si", 0.5005, 0.3324, 0.55], ["Si", 0.6669, 0.6669, 0.5488], ["Si", 0.833, 0.0003, 0.5497], ["Si", 0.6663, 0.1665, 0.5504], ["Si", 0.8324, 0.499, 0.5501], ["Si", 0.9999, 0.8328, 0.5496], ["Si", 0.9996, 0.3339, 0.55], ["C", 0.1667, 0.5, 0.5359], ["C", 0.3333, 0.8333, 0.5359], ["C", 0.1667, 1.0, 0.5359], ["C", 0.3333, 0.3333, 0.5359], ["C", 0.5, 0.6667, 0.5359], ["C", 0.5, 0.1667, 0.5359], ["C", 0.6667, 0.5, 0.5359], ["C", 0.8333, 0.8333, 0.5359], ["C", 0.6667, 1.0, 0.5359], ["C", 0.8333, 0.3333, 0.5359], ["C", 0.0, 0.6667, 0.5359], ["C", 0.0, 0.1667, 0.5359], ["Si", 0.1667, 0.5, 0.4941], ["Si", 0.3333, 0.8333, 0.4941], ["Si", 0.1667, 1.0, 0.4941], ["Si", 0.3333, 0.3333, 0.4941], ["Si", 0.5, 0.6667, 0.4941], ["Si", 0.5, 0.1667, 0.4941], ["Si", 0.6667, 0.5, 0.4941], ["Si", 0.8333, 0.8333, 0.4941], ["Si", 0.6667, 1.0, 0.4941], ["Si", 0.8333, 0.3333, 0.4941], ["Si", 0.0, 0.6667, 0.4941], ["Si", 0.0, 0.1667, 0.4941], ["C", 0.1667, 0.6667, 0.4801], ["C", 0.3333, 0.0, 0.4801], ["C", 0.1667, 0.1667, 0.4801], ["C", 0.3333, 0.5, 0.4801], ["C", 0.5, 0.8333, 0.4801], ["C", 0.5, 0.3333, 0.4801], ["C", 0.6667, 0.6667, 0.4801], ["C", 0.8333, 0.0, 0.4801], ["C", 0.6667, 0.1667, 0.4801], ["C", 0.8333, 0.5, 0.4801], ["C", 0.0, 0.8333, 0.4801], ["C", 0.0, 0.3333, 0.4801], ["Si", 0.1667, 0.6667, 0.4384], ["Si", 0.3333, 0.0, 0.4384], ["Si", 0.1667, 0.1667, 0.4384], ["Si", 0.3333, 0.5, 0.4384], ["Si", 0.5, 0.8333, 0.4384], ["Si", 0.5, 0.3333, 0.4384], ["Si", 0.6667, 0.6667, 0.4384], ["Si", 0.8333, 0.0, 0.4384], ["Si", 0.6667, 0.1667, 0.4384], ["Si", 0.8333, 0.5, 0.4384], ["Si", 0.0, 0.8333, 0.4384], ["Si", 0.0, 0.3333, 0.4384], ["C", 1.0, 0.5, 0.4247], ["C", 0.1667, 0.8333, 0.4247], ["C", 0.0, 0.0, 0.4247], ["C", 0.1667, 0.3333, 0.4247], ["C", 0.3333, 0.6667, 0.4247], ["C", 0.3333, 0.1667, 0.4247], ["C", 0.5, 0.5, 0.4247], ["C", 0.6667, 0.8333, 0.4247], ["C", 0.5, 1.0, 0.4247], ["C", 0.6667, 0.3333, 0.4247], ["C", 0.8333, 0.6667, 0.4247], ["C", 0.8333, 0.1667, 0.4247], ["Si", 1.0, 0.5, 0.3828], ["Si", 0.1667, 0.8333, 0.3828], ["Si", 0.0, 0.0, 0.3828], ["Si", 0.1667, 0.3333, 0.3828], ["Si", 0.3333, 0.6667, 0.3828], ["Si", 0.3333, 0.1667, 0.3828], ["Si", 0.5, 0.5, 0.3828], ["Si", 0.6667, 0.8333, 0.3828], ["Si", 0.5, 1.0, 0.3828], ["Si", 0.6667, 0.3333, 0.3828], ["Si", 0.8333, 0.6667, 0.3828], ["Si", 0.8333, 0.1667, 0.3828], ["C", 0.1667, 0.6667, 0.3689], ["C", 0.3333, 0.0, 0.3689], ["C", 0.1667, 0.1667, 0.3689], ["C", 0.3333, 0.5, 0.3689], ["C", 0.5, 0.8333, 0.3689], ["C", 0.5, 0.3333, 0.3689], ["C", 0.6667, 0.6667, 0.3689], ["C", 0.8333, 0.0, 0.3689], ["C", 0.6667, 0.1667, 0.3689], ["C", 0.8333, 0.5, 0.3689], ["C", 0.0, 0.8333, 0.3689], ["C", 0.0, 0.3333, 0.3689], ["H", 0.1667, 0.6667, 0.3453], ["H", 0.3333, 0.0, 0.3453], ["H", 0.1667, 0.1667, 0.3453], ["H", 0.3333, 0.5, 0.3453], ["H", 0.5, 0.8333, 0.3453], ["H", 0.5, 0.3333, 0.3453], ["H", 0.6667, 0.6667, 0.3453], ["H", 0.8333, 0.0, 0.3453], ["H", 0.6667, 0.1667, 0.3453], ["H", 0.8333, 0.5, 0.3453], ["H", 0.0, 0.8333, 0.3453], ["H", 0.0, 0.3333, 0.3453], ["Si", 0.9996, 0.5032, 0.9982], ["Si", 0.1698, 0.8384, 0.9989], ["Si", 0.0044, 0.0101, 0.0015], ["Si", 0.1786, 0.3417, 0.0003], ["Si", 0.3364, 0.672, 0.0], ["Si", 0.3359, 0.1664, 0.9995], ["Si", 0.5028, 0.5025, 0.9998], ["Si", 0.6727, 0.841, 0.9993], ["Si", 0.5067, 0.0096, 0.9991], ["Si", 0.6682, 0.3351, 0.0011], ["Si", 0.834, 0.6685, 0.0006], ["Si", 0.8361, 0.1718, 0.0019], ["C", 0.1672, 0.6703, 0.0124], ["C", 0.3367, 0.0009, 0.013], ["C", 0.1729, 0.1723, 0.0148], ["C", 0.3391, 0.5077, 0.0147], ["C", 0.5045, 0.8406, 0.0125], ["C", 0.5019, 0.3349, 0.0141], ["C", 0.669, 0.6716, 0.0131], ["C", 0.8355, 0.004, 0.015], ["C", 0.6685, 0.1701, 0.0149], ["C", 0.8346, 0.5027, 0.014], ["C", 0.0026, 0.8374, 0.0132], ["C", 0.0071, 0.3398, 0.0132], ["Si", 0.1663, 0.667, 0.055], ["Si", 0.334, 0.0001, 0.0553], ["Si", 0.168, 0.168, 0.0559], ["Si", 0.3341, 0.5011, 0.0558], ["Si", 0.501, 0.8349, 0.0551], ["Si", 0.5, 0.3335, 0.0555], ["Si", 0.6668, 0.6674, 0.0553], ["Si", 0.8334, 0.0003, 0.0561], ["Si", 0.6662, 0.1667, 0.0561], ["Si", 0.8335, 0.5003, 0.0557], ["Si", 0.0007, 0.8338, 0.0554], ["Si", 0.0018, 0.335, 0.0553], ["C", 0.1667, 0.5, 0.0694], ["C", 0.3333, 0.8333, 0.0694], ["C", 0.1667, 1.0, 0.0694], ["C", 0.3333, 0.3333, 0.0694], ["C", 0.5, 0.6667, 0.0694], ["C", 0.5, 0.1667, 0.0694], ["C", 0.6667, 0.5, 0.0694], ["C", 0.8333, 0.8333, 0.0694], ["C", 0.6667, 1.0, 0.0694], ["C", 0.8333, 0.3333, 0.0694], ["C", 0.0, 0.6667, 0.0694], ["C", 0.0, 0.1667, 0.0694], ["Si", 0.1667, 0.5, 0.1112], ["Si", 0.3333, 0.8333, 0.1112], ["Si", 0.1667, 1.0, 0.1112], ["Si", 0.3333, 0.3333, 0.1112], ["Si", 0.5, 0.6667, 0.1112], ["Si", 0.5, 0.1667, 0.1112], ["Si", 0.6667, 0.5, 0.1112], ["Si", 0.8333, 0.8333, 0.1112], ["Si", 0.6667, 1.0, 0.1112], ["Si", 0.8333, 0.3333, 0.1112], ["Si", 0.0, 0.6667, 0.1112], ["Si", 0.0, 0.1667, 0.1112], ["C", 0.1667, 0.6667, 0.1252], ["C", 0.3333, 0.0, 0.1252], ["C", 0.1667, 0.1667, 0.1252], ["C", 0.3333, 0.5, 0.1252], ["C", 0.5, 0.8333, 0.1252], ["C", 0.5, 0.3333, 0.1252], ["C", 0.6667, 0.6667, 0.1252], ["C", 0.8333, 0.0, 0.1252], ["C", 0.6667, 0.1667, 0.1252], ["C", 0.8333, 0.5, 0.1252], ["C", 0.0, 0.8333, 0.1252], ["C", 0.0, 0.3333, 0.1252], ["Si", 0.1667, 0.6667, 0.1668], ["Si", 0.3333, 0.0, 0.1668], ["Si", 0.1667, 0.1667, 0.1668], ["Si", 0.3333, 0.5, 0.1668], ["Si", 0.5, 0.8333, 0.1668], ["Si", 0.5, 0.3333, 0.1668], ["Si", 0.6667, 0.6667, 0.1668], ["Si", 0.8333, 0.0, 0.1668], ["Si", 0.6667, 0.1667, 0.1668], ["Si", 0.8333, 0.5, 0.1668], ["Si", 0.0, 0.8333, 0.1668], ["Si", 0.0, 0.3333, 0.1668], ["C", 1.0, 0.5, 0.1806], ["C", 0.1667, 0.8333, 0.1806], ["C", 0.0, 0.0, 0.1806], ["C", 0.1667, 0.3333, 0.1806], ["C", 0.3333, 0.6667, 0.1806], ["C", 0.3333, 0.1667, 0.1806], ["C", 0.5, 0.5, 0.1806], ["C", 0.6667, 0.8333, 0.1806], ["C", 0.5, 1.0, 0.1806], ["C", 0.6667, 0.3333, 0.1806], ["C", 0.8333, 0.6667, 0.1806], ["C", 0.8333, 0.1667, 0.1806], ["Si", 1.0, 0.5, 0.2224], ["Si", 0.1667, 0.8333, 0.2224], ["Si", 0.0, 0.0, 0.2224], ["Si", 0.1667, 0.3333, 0.2224], ["Si", 0.3333, 0.6667, 0.2224], ["Si", 0.3333, 0.1667, 0.2224], ["Si", 0.5, 0.5, 0.2224], ["Si", 0.6667, 0.8333, 0.2224], ["Si", 0.5, 1.0, 0.2224], ["Si", 0.6667, 0.3333, 0.2224], ["Si", 0.8333, 0.6667, 0.2224], ["Si", 0.8333, 0.1667, 0.2224], ["C", 0.1667, 0.6667, 0.2364], ["C", 0.3333, 0.0, 0.2364], ["C", 0.1667, 0.1667, 0.2364], ["C", 0.3333, 0.5, 0.2364], ["C", 0.5, 0.8333, 0.2364], ["C", 0.5, 0.3333, 0.2364], ["C", 0.6667, 0.6667, 0.2364], ["C", 0.8333, 0.0, 0.2364], ["C", 0.6667, 0.1667, 0.2364], ["C", 0.8333, 0.5, 0.2364], ["C", 0.0, 0.8333, 0.2364], ["C", 0.0, 0.3333, 0.2364], ["H", 0.1667, 0.6667, 0.26], ["H", 0.3333, 0.0, 0.26], ["H", 0.1667, 0.1667, 0.26], ["H", 0.3333, 0.5, 0.26], ["H", 0.5, 0.8333, 0.26], ["H", 0.5, 0.3333, 0.26], ["H", 0.6667, 0.6667, 0.26], ["H", 0.8333, 0.0, 0.26], ["H", 0.6667, 0.1667, 0.26], ["H", 0.8333, 0.5, 0.26], ["H", 0.0, 0.8333, 0.26], ["H", 0.0, 0.3333, 0.26], ["N", 0.3364, 0.2056, 0.6458], ["Si", 0.6573, 0.6612, 0.6536], ["N", 0.3442, 0.8702, 0.895], ["O", 0.9591, 0.6836, 0.9116], ["O", 0.2772, 0.6993, 0.7626], ["O", 0.4032, 0.9839, 0.7389], ["O", 0.6632, 0.5226, 0.7463], ["O", 0.9796, 0.833, 0.6896], ["N", 0.3282, 0.397, 0.69], ["O", 0.6769, 0.0272, 0.9197], ["O", 0.9267, 0.4125, 0.7576], ["N", 0.5557, 0.7337, 0.9105], ["N", 0.706, 0.6257, 0.8046], ["Hf", 0.3441, 0.0027, 0.9297], ["O", 0.8846, 0.2304, 0.8569], ["Si", 0.6356, 0.7275, 0.8165], ["O", 0.5592, 0.1104, 0.8037], ["O", 0.669, 0.8093, 0.6406], ["Hf", 0.3411, 0.8287, 0.6693], ["O", 0.1357, 0.9152, 0.7448], ["N", 0.3387, 0.1633, 0.9616], ["Si", 0.3537, 0.3184, 0.9501], ["O", 0.1718, 0.8553, 0.9616], ["O", 0.4793, 0.0061, 0.6432], ["Hf", 0.8382, 0.3072, 0.6709], ["Si", 0.1409, 0.9438, 0.7808], ["Hf", 0.4931, 0.1883, 0.6736], ["O", 0.1324, 0.2791, 0.8349], ["O", 0.8086, 0.6594, 0.6415], ["N", 0.0531, 0.2047, 0.8998], ["O", 0.4052, 0.3556, 0.8459], ["Hf", 0.4924, 0.3255, 0.8824], ["Hf", 0.0872, 0.3795, 0.8702], ["O", 0.5485, 0.3358, 0.7065], ["Hf", 0.5148, 0.5136, 0.7149], ["O", 0.575, 0.9095, 0.7545], ["O", 0.4711, 0.6349, 0.7398], ["Si", 0.1589, 0.3233, 0.7046], ["O", 0.1588, 0.4555, 0.7907], ["Hf", 0.1193, 0.0272, 0.6755], ["N", 0.2023, 0.3443, 0.9616], ["Si", 0.2986, 0.9168, 0.8621], ["O", 0.8382, 0.6673, 0.9636], ["Hf", 0.3873, 0.5715, 0.9351], ["O", 0.5972, 0.9797, 0.859], ["O", 0.4995, 0.879, 0.6979], ["Si", 0.9787, 0.3779, 0.7906], ["Hf", 0.4136, 0.7275, 0.8744], ["N", 0.5796, 0.6932, 0.8527], ["Si", 0.0116, 0.0331, 0.8916], ["O", 0.1166, 0.7954, 0.7961], ["Hf", 0.0099, 0.196, 0.9434], ["O", 0.3398, 0.6772, 0.964], ["O", 0.8991, 0.2068, 0.7956], ["Hf", 0.9831, 0.6664, 0.6749], ["O", 0.3508, 0.8377, 0.835], ["O", 0.5223, 0.039, 0.9608], ["O", 0.1312, 0.991, 0.9086], ["O", 0.9806, 0.5052, 0.9623], ["Hf", 0.7269, 0.3664, 0.7327], ["O", 0.0253, 0.9928, 0.7915], ["O", 0.0078, 0.5195, 0.878], ["O", 0.0481, 0.3789, 0.6913], ["Si", 0.2471, 0.9059, 0.7216], ["Hf", 0.7137, 0.6988, 0.8847], ["N", 0.5041, 0.5111, 0.6405], ["Hf", 0.7883, 0.4954, 0.8261], ["O", 0.3329, 0.6807, 0.6417], ["O", 0.1816, 0.4065, 0.7357], ["N", 0.6487, 0.323, 0.8524], ["O", 0.8546, 0.6482, 0.8598], ["O", 0.6777, 0.8479, 0.9628], ["Hf", 0.0883, 0.5246, 0.7267], ["N", 0.7767, 0.2946, 0.9157], ["O", 0.9796, 0.5011, 0.6437], ["Si", 0.9996, 0.6649, 0.8773], ["O", 0.4881, 0.168, 0.9072], ["Hf", 0.4547, 0.2185, 0.814], ["O", 0.8448, 0.1724, 0.642], ["N", 0.8292, 0.1739, 0.9649], ["N", 0.6723, 0.3126, 0.6467], ["O", 0.2706, 0.5433, 0.8983], ["Si", 0.4492, 0.7366, 0.7622], ["Hf", 0.3187, 0.4417, 0.8159], ["Si", 0.3435, 0.3714, 0.6541], ["O", 0.1235, 0.8026, 0.8599], ["N", 0.4888, 0.4855, 0.9626], ["Hf", 0.7034, 0.1867, 0.8752], ["O", 0.1944, 0.352, 0.6392], ["Hf", 0.9576, 0.0826, 0.8198], ["O", 0.6678, 0.3757, 0.7884], ["Si", 0.6966, 0.1658, 0.9433], ["O", 0.2574, 0.568, 0.8441], ["N", 0.2978, 0.0054, 0.6896], ["Si", 0.6054, 0.4894, 0.7805], ["Si", 0.6902, 0.8844, 0.9275], ["O", 0.6777, 0.3244, 0.9645], ["O", 0.0825, 0.1503, 0.7023], ["N", 0.1754, 0.7285, 0.7041], ["Hf", 0.5644, 0.9462, 0.8161], ["O", 0.6583, 0.5069, 0.9035], ["N", 0.4781, 0.7099, 0.7988], ["Si", 0.5518, 0.9948, 0.725], ["O", 0.3653, 0.3531, 0.9147], ["O", 0.2938, 0.0777, 0.791], ["Hf", 0.9895, 0.8548, 0.9416], ["O", 0.6595, 0.6554, 0.6886], ["O", 0.1505, 0.8114, 0.6429], ["Hf", 0.8216, 0.4829, 0.9346], ["O", 0.3559, 0.0831, 0.8529], ["N", 0.8478, 0.8947, 0.9113], ["O", 0.9725, 0.9858, 0.8578], ["N", 0.973, 0.5003, 0.8141], ["N", 0.6715, 0.1683, 0.7111], ["O", 0.0092, 0.0066, 0.6396], ["N", 0.0022, 0.0217, 0.9642], ["Hf", 0.1915, 0.6646, 0.8066], ["N", 0.8813, 0.4875, 0.7034], ["O", 0.7412, 0.9096, 0.8141], ["N", 0.4286, 0.3874, 0.7872]]}, "structure_after_r2scan": {"lattice_angstrom": [[9.228, 5.328, 0.0], [-9.228, 5.328, 0.0], [0.0, 0.0, 45.275]], "sites_fractional": [["Si", 0.9966, 0.498, 0.6063], ["Si", 0.1612, 0.827, 0.6061], ["Si", 0.0003, 0.9997, 0.6043], ["Si", 0.1682, 0.3342, 0.6034], ["Si", 0.3323, 0.6647, 0.6052], ["Si", 0.332, 0.1702, 0.6067], ["Si", 0.5008, 0.4994, 0.6023], ["Si", 0.6667, 0.8308, 0.6045], ["Si", 0.4973, 0.9997, 0.6063], ["Si", 0.6665, 0.3271, 0.6085], ["Si", 0.8297, 0.6629, 0.6038], ["Si", 0.8339, 0.163, 0.6057], ["C", 0.1641, 0.6632, 0.5919], ["C", 0.329, 0.9987, 0.5932], ["C", 0.1665, 0.1665, 0.5906], ["C", 0.3338, 0.5012, 0.59], ["C", 0.4997, 0.8337, 0.5923], ["C", 0.5015, 0.3305, 0.5917], ["C", 0.6669, 0.666, 0.5897], ["C", 0.8324, 0.9977, 0.5914], ["C", 0.6657, 0.1629, 0.5923], ["C", 0.8306, 0.4963, 0.5922], ["C", 0.9978, 0.8298, 0.5915], ["C", 0.9993, 0.3331, 0.5921], ["Si", 0.1658, 0.6657, 0.55], ["Si", 0.3323, 0.0001, 0.5505], ["Si", 0.1672, 0.1666, 0.5495], ["Si", 0.3333, 0.5005, 0.549], ["Si", 0.5002, 0.8339, 0.55], ["Si", 0.5005, 0.332, 0.55], ["Si", 0.6668, 0.6665, 0.5488], ["Si", 0.8328, 0.9997, 0.5497], ["Si", 0.6661, 0.1659, 0.5504], ["Si", 0.8323, 0.4986, 0.5501], ["Si", 0.9998, 0.8324, 0.5497], ["Si", 0.9998, 0.3336, 0.55], ["C", 0.1667, 0.5, 0.5359], ["C", 0.3333, 0.8333, 0.5359], ["C", 0.1667, 1.0, 0.5359], ["C", 0.3333, 0.3333, 0.5359], ["C", 0.5, 0.6667, 0.5359], ["C", 0.5, 0.1667, 0.5359], ["C", 0.6667, 0.5, 0.5359], ["C", 0.8333, 0.8333, 0.5359], ["C", 0.6667, 1.0, 0.5359], ["C", 0.8333, 0.3333, 0.5359], ["C", 0.0, 0.6667, 0.5359], ["C", 0.0, 0.1667, 0.5359], ["Si", 0.1667, 0.5, 0.4941], ["Si", 0.3333, 0.8333, 0.4941], ["Si", 0.1667, 1.0, 0.4941], ["Si", 0.3333, 0.3333, 0.4941], ["Si", 0.5, 0.6667, 0.4941], ["Si", 0.5, 0.1667, 0.4941], ["Si", 0.6667, 0.5, 0.4941], ["Si", 0.8333, 0.8333, 0.4941], ["Si", 0.6667, 1.0, 0.4941], ["Si", 0.8333, 0.3333, 0.4941], ["Si", 0.0, 0.6667, 0.4941], ["Si", 0.0, 0.1667, 0.4941], ["C", 0.1667, 0.6667, 0.4801], ["C", 0.3333, 0.0, 0.4801], ["C", 0.1667, 0.1667, 0.4801], ["C", 0.3333, 0.5, 0.4801], ["C", 0.5, 0.8333, 0.4801], ["C", 0.5, 0.3333, 0.4801], ["C", 0.6667, 0.6667, 0.4801], ["C", 0.8333, 0.0, 0.4801], ["C", 0.6667, 0.1667, 0.4801], ["C", 0.8333, 0.5, 0.4801], ["C", 0.0, 0.8333, 0.4801], ["C", 0.0, 0.3333, 0.4801], ["Si", 0.1667, 0.6667, 0.4384], ["Si", 0.3333, 0.0, 0.4384], ["Si", 0.1667, 0.1667, 0.4384], ["Si", 0.3333, 0.5, 0.4384], ["Si", 0.5, 0.8333, 0.4384], ["Si", 0.5, 0.3333, 0.4384], ["Si", 0.6667, 0.6667, 0.4384], ["Si", 0.8333, 0.0, 0.4384], ["Si", 0.6667, 0.1667, 0.4384], ["Si", 0.8333, 0.5, 0.4384], ["Si", 0.0, 0.8333, 0.4384], ["Si", 0.0, 0.3333, 0.4384], ["C", 1.0, 0.5, 0.4247], ["C", 0.1667, 0.8333, 0.4247], ["C", 0.0, 0.0, 0.4247], ["C", 0.1667, 0.3333, 0.4247], ["C", 0.3333, 0.6667, 0.4247], ["C", 0.3333, 0.1667, 0.4247], ["C", 0.5, 0.5, 0.4247], ["C", 0.6667, 0.8333, 0.4247], ["C", 0.5, 1.0, 0.4247], ["C", 0.6667, 0.3333, 0.4247], ["C", 0.8333, 0.6667, 0.4247], ["C", 0.8333, 0.1667, 0.4247], ["Si", 1.0, 0.5, 0.3828], ["Si", 0.1667, 0.8333, 0.3828], ["Si", 0.0, 0.0, 0.3828], ["Si", 0.1667, 0.3333, 0.3828], ["Si", 0.3333, 0.6667, 0.3828], ["Si", 0.3333, 0.1667, 0.3828], ["Si", 0.5, 0.5, 0.3828], ["Si", 0.6667, 0.8333, 0.3828], ["Si", 0.5, 1.0, 0.3828], ["Si", 0.6667, 0.3333, 0.3828], ["Si", 0.8333, 0.6667, 0.3828], ["Si", 0.8333, 0.1667, 0.3828], ["C", 0.1667, 0.6667, 0.3689], ["C", 0.3333, 0.0, 0.3689], ["C", 0.1667, 0.1667, 0.3689], ["C", 0.3333, 0.5, 0.3689], ["C", 0.5, 0.8333, 0.3689], ["C", 0.5, 0.3333, 0.3689], ["C", 0.6667, 0.6667, 0.3689], ["C", 0.8333, 0.0, 0.3689], ["C", 0.6667, 0.1667, 0.3689], ["C", 0.8333, 0.5, 0.3689], ["C", 0.0, 0.8333, 0.3689], ["C", 0.0, 0.3333, 0.3689], ["H", 0.1667, 0.6667, 0.3453], ["H", 0.3333, 0.0, 0.3453], ["H", 0.1667, 0.1667, 0.3453], ["H", 0.3333, 0.5, 0.3453], ["H", 0.5, 0.8333, 0.3453], ["H", 0.5, 0.3333, 0.3453], ["H", 0.6667, 0.6667, 0.3453], ["H", 0.8333, 0.0, 0.3453], ["H", 0.6667, 0.1667, 0.3453], ["H", 0.8333, 0.5, 0.3453], ["H", 0.0, 0.8333, 0.3453], ["H", 0.0, 0.3333, 0.3453], ["Si", 0.9963, 0.499, 0.9981], ["Si", 0.1678, 0.8347, 0.9991], ["Si", 0.0011, 0.006, 0.001], ["Si", 0.1752, 0.3378, 0.0003], ["Si", 0.334, 0.6696, 0.0], ["Si", 0.3337, 0.1628, 0.9994], ["Si", 0.4992, 0.4987, 0.9998], ["Si", 0.6692, 0.8358, 0.9995], ["Si", 0.5052, 0.0072, 0.999], ["Si", 0.6657, 0.337, 0.0015], ["Si", 0.8307, 0.6636, 0.0009], ["Si", 0.832, 0.1677, 0.0016], ["C", 0.1648, 0.6669, 0.0124], ["C", 0.3351, 0.9979, 0.013], ["C", 0.17, 0.1687, 0.0146], ["C", 0.336, 0.5052, 0.0146], ["C", 0.5026, 0.8382, 0.0125], ["C", 0.4982, 0.3322, 0.0146], ["C", 0.6664, 0.6679, 0.0133], ["C", 0.8324, 0.0006, 0.0148], ["C", 0.6663, 0.1695, 0.0145], ["C", 0.8342, 0.5011, 0.0147], ["C", 0.0004, 0.8344, 0.013], ["C", 0.0035, 0.3357, 0.0129], ["Si", 0.1657, 0.6663, 0.0549], ["Si", 0.3339, 0.9996, 0.0553], ["Si", 0.1675, 0.1673, 0.0557], ["Si", 0.3335, 0.5005, 0.0557], ["Si", 0.5007, 0.8346, 0.0551], ["Si", 0.4992, 0.333, 0.0557], ["Si", 0.6662, 0.6666, 0.0554], ["Si", 0.8329, 0.9997, 0.0559], ["Si", 0.6659, 0.1666, 0.0559], ["Si", 0.8337, 0.5001, 0.0558], ["Si", 0.0002, 0.8334, 0.0553], ["Si", 0.0012, 0.3342, 0.0551], ["C", 0.1667, 0.5, 0.0694], ["C", 0.3333, 0.8333, 0.0694], ["C", 0.1667, 1.0, 0.0694], ["C", 0.3333, 0.3333, 0.0694], ["C", 0.5, 0.6667, 0.0694], ["C", 0.5, 0.1667, 0.0694], ["C", 0.6667, 0.5, 0.0694], ["C", 0.8333, 0.8333, 0.0694], ["C", 0.6667, 1.0, 0.0694], ["C", 0.8333, 0.3333, 0.0694], ["C", 0.0, 0.6667, 0.0694], ["C", 0.0, 0.1667, 0.0694], ["Si", 0.1667, 0.5, 0.1112], ["Si", 0.3333, 0.8333, 0.1112], ["Si", 0.1667, 1.0, 0.1112], ["Si", 0.3333, 0.3333, 0.1112], ["Si", 0.5, 0.6667, 0.1112], ["Si", 0.5, 0.1667, 0.1112], ["Si", 0.6667, 0.5, 0.1112], ["Si", 0.8333, 0.8333, 0.1112], ["Si", 0.6667, 1.0, 0.1112], ["Si", 0.8333, 0.3333, 0.1112], ["Si", 0.0, 0.6667, 0.1112], ["Si", 0.0, 0.1667, 0.1112], ["C", 0.1667, 0.6667, 0.1252], ["C", 0.3333, 0.0, 0.1252], ["C", 0.1667, 0.1667, 0.1252], ["C", 0.3333, 0.5, 0.1252], ["C", 0.5, 0.8333, 0.1252], ["C", 0.5, 0.3333, 0.1252], ["C", 0.6667, 0.6667, 0.1252], ["C", 0.8333, 0.0, 0.1252], ["C", 0.6667, 0.1667, 0.1252], ["C", 0.8333, 0.5, 0.1252], ["C", 0.0, 0.8333, 0.1252], ["C", 0.0, 0.3333, 0.1252], ["Si", 0.1667, 0.6667, 0.1668], ["Si", 0.3333, 0.0, 0.1668], ["Si", 0.1667, 0.1667, 0.1668], ["Si", 0.3333, 0.5, 0.1668], ["Si", 0.5, 0.8333, 0.1668], ["Si", 0.5, 0.3333, 0.1668], ["Si", 0.6667, 0.6667, 0.1668], ["Si", 0.8333, 0.0, 0.1668], ["Si", 0.6667, 0.1667, 0.1668], ["Si", 0.8333, 0.5, 0.1668], ["Si", 0.0, 0.8333, 0.1668], ["Si", 0.0, 0.3333, 0.1668], ["C", 1.0, 0.5, 0.1806], ["C", 0.1667, 0.8333, 0.1806], ["C", 0.0, 0.0, 0.1806], ["C", 0.1667, 0.3333, 0.1806], ["C", 0.3333, 0.6667, 0.1806], ["C", 0.3333, 0.1667, 0.1806], ["C", 0.5, 0.5, 0.1806], ["C", 0.6667, 0.8333, 0.1806], ["C", 0.5, 1.0, 0.1806], ["C", 0.6667, 0.3333, 0.1806], ["C", 0.8333, 0.6667, 0.1806], ["C", 0.8333, 0.1667, 0.1806], ["Si", 1.0, 0.5, 0.2224], ["Si", 0.1667, 0.8333, 0.2224], ["Si", 0.0, 0.0, 0.2224], ["Si", 0.1667, 0.3333, 0.2224], ["Si", 0.3333, 0.6667, 0.2224], ["Si", 0.3333, 0.1667, 0.2224], ["Si", 0.5, 0.5, 0.2224], ["Si", 0.6667, 0.8333, 0.2224], ["Si", 0.5, 1.0, 0.2224], ["Si", 0.6667, 0.3333, 0.2224], ["Si", 0.8333, 0.6667, 0.2224], ["Si", 0.8333, 0.1667, 0.2224], ["C", 0.1667, 0.6667, 0.2364], ["C", 0.3333, 0.0, 0.2364], ["C", 0.1667, 0.1667, 0.2364], ["C", 0.3333, 0.5, 0.2364], ["C", 0.5, 0.8333, 0.2364], ["C", 0.5, 0.3333, 0.2364], ["C", 0.6667, 0.6667, 0.2364], ["C", 0.8333, 0.0, 0.2364], ["C", 0.6667, 0.1667, 0.2364], ["C", 0.8333, 0.5, 0.2364], ["C", 0.0, 0.8333, 0.2364], ["C", 0.0, 0.3333, 0.2364], ["H", 0.1667, 0.6667, 0.26], ["H", 0.3333, 0.0, 0.26], ["H", 0.1667, 0.1667, 0.26], ["H", 0.3333, 0.5, 0.26], ["H", 0.5, 0.8333, 0.26], ["H", 0.5, 0.3333, 0.26], ["H", 0.6667, 0.6667, 0.26], ["H", 0.8333, 0.0, 0.26], ["H", 0.6667, 0.1667, 0.26], ["H", 0.8333, 0.5, 0.26], ["H", 0.0, 0.8333, 0.26], ["H", 0.0, 0.3333, 0.26], ["N", 0.3369, 0.1996, 0.6458], ["Si", 0.6575, 0.6581, 0.6535], ["N", 0.3337, 0.8514, 0.8949], ["O", 0.9482, 0.672, 0.9114], ["O", 0.2652, 0.6727, 0.7616], ["O", 0.3934, 0.9626, 0.7393], ["O", 0.6543, 0.5028, 0.7467], ["O", 0.9782, 0.8259, 0.6896], ["N", 0.3291, 0.3918, 0.6901], ["O", 0.6678, 0.0027, 0.9187], ["O", 0.9212, 0.3913, 0.7574], ["N", 0.5462, 0.7133, 0.9101], ["N", 0.6952, 0.6031, 0.8046], ["Hf", 0.3277, 0.9882, 0.9282], ["O", 0.8661, 0.2129, 0.8575], ["Si", 0.6216, 0.7019, 0.8164], ["O", 0.5519, 0.0885, 0.8036], ["O", 0.6683, 0.8057, 0.6404], ["Hf", 0.3407, 0.8199, 0.6691], ["O", 0.1262, 0.896, 0.7445], ["N", 0.3346, 0.1556, 0.9614], ["Si", 0.3513, 0.3116, 0.9503], ["O", 0.1673, 0.8473, 0.9616], ["O", 0.478, 0.9991, 0.6431], ["Hf", 0.8441, 0.3084, 0.6694], ["Si", 0.1329, 0.92, 0.7807], ["Hf", 0.4932, 0.1781, 0.6736], ["O", 0.1145, 0.2516, 0.835], ["O", 0.8073, 0.6559, 0.6411], ["N", 0.0391, 0.1846, 0.8996], ["O", 0.3823, 0.3223, 0.8466], ["Hf", 0.4845, 0.3178, 0.8828], ["Hf", 0.0702, 0.3566, 0.8696], ["O", 0.5516, 0.3296, 0.7049], ["Hf", 0.5193, 0.5051, 0.7141], ["O", 0.5634, 0.8883, 0.755], ["O", 0.4658, 0.617, 0.7393], ["Si", 0.1585, 0.315, 0.7042], ["O", 0.1495, 0.4294, 0.7907], ["Hf", 0.119, 0.0184, 0.675], ["N", 0.1975, 0.3368, 0.9615], ["Si", 0.2856, 0.8901, 0.8615], ["O", 0.8328, 0.6581, 0.964], ["Hf", 0.3738, 0.5592, 0.9356], ["O", 0.5867, 0.9577, 0.8587], ["O", 0.4954, 0.8654, 0.6978], ["Si", 0.97, 0.352, 0.7904], ["Hf", 0.4013, 0.7037, 0.8746], ["N", 0.5649, 0.665, 0.8525], ["Si", 0.9983, 0.0125, 0.892], ["O", 0.111, 0.7709, 0.7952], ["Hf", 0.0058, 0.1875, 0.9434], ["O", 0.3364, 0.674, 0.9639], ["O", 0.89, 0.1802, 0.7949], ["Hf", 0.9823, 0.6596, 0.6756], ["O", 0.3402, 0.8098, 0.8352], ["O", 0.521, 0.0342, 0.9603], ["O", 0.1223, 0.9739, 0.9084], ["O", 0.9759, 0.4946, 0.962], ["Hf", 0.7228, 0.3502, 0.7333], ["O", 0.0151, 0.9649, 0.7921], ["O", 0.9896, 0.4957, 0.8801], ["O", 0.0499, 0.3723, 0.6905], ["Si", 0.2406, 0.8921, 0.7214], ["Hf", 0.7102, 0.6845, 0.8838], ["N", 0.5046, 0.5076, 0.6405], ["Hf", 0.7797, 0.4727, 0.8257], ["O", 0.3316, 0.6742, 0.6412], ["O", 0.1755, 0.3919, 0.7357], ["N", 0.6346, 0.3048, 0.8519], ["O", 0.844, 0.6265, 0.859], ["O", 0.6699, 0.8354, 0.963], ["Hf", 0.0857, 0.513, 0.7273], ["N", 0.7493, 0.2685, 0.9163], ["O", 0.9789, 0.4963, 0.6433], ["Si", 0.9862, 0.6437, 0.8778], ["O", 0.4665, 0.1491, 0.9044], ["Hf", 0.4433, 0.1928, 0.8143], ["O", 0.8469, 0.1691, 0.6416], ["N", 0.8233, 0.1638, 0.9643], ["N", 0.6727, 0.3078, 0.6464], ["O", 0.2554, 0.5243, 0.8989], ["Si", 0.4391, 0.7142, 0.762], ["Hf", 0.3065, 0.4148, 0.8167], ["Si", 0.3448, 0.3657, 0.6543], ["O", 0.1113, 0.7748, 0.8591], ["N", 0.482, 0.4794, 0.9626], ["Hf", 0.6824, 0.1642, 0.8751], ["O", 0.1973, 0.3484, 0.639], ["Hf", 0.945, 0.0542, 0.8195], ["O", 0.6619, 0.3551, 0.7879], ["Si", 0.687, 0.134, 0.9419], ["O", 0.2447, 0.5413, 0.8444], ["N", 0.2968, 0.9965, 0.6898], ["Si", 0.5954, 0.4663, 0.7808], ["Si", 0.6805, 0.8605, 0.9275], ["O", 0.6717, 0.3446, 0.9657], ["O", 0.0829, 0.1423, 0.7014], ["N", 0.1717, 0.7173, 0.7033], ["Hf", 0.5527, 0.9226, 0.8161], ["O", 0.6534, 0.4953, 0.9031], ["N", 0.4644, 0.6849, 0.7985], ["Si", 0.544, 0.9781, 0.7256], ["O", 0.3589, 0.345, 0.915], ["O", 0.2858, 0.0549, 0.79], ["Hf", 0.9815, 0.8392, 0.9427], ["O", 0.6619, 0.6526, 0.6885], ["O", 0.1487, 0.8075, 0.6428], ["Hf", 0.8112, 0.4646, 0.9348], ["O", 0.3392, 0.0514, 0.8506], ["N", 0.8382, 0.8754, 0.9119], ["O", 0.9526, 0.9575, 0.8585], ["N", 0.9645, 0.4736, 0.8143], ["N", 0.6592, 0.1531, 0.712], ["O", 0.0092, 0.0025, 0.6395], ["N", 0.9971, 0.0138, 0.9634], ["Hf", 0.1819, 0.6381, 0.8065], ["N", 0.8791, 0.4772, 0.7039], ["O", 0.7286, 0.8842, 0.814], ["N", 0.4196, 0.3629, 0.7882]]}, "definitions": "The barrier for holes is the channel's valence edge less the insulator's, and that for electrons is the insulator's conduction edge less the channel's. By our own rule, the glass's valence edge passes over one filled level for every 20 anions, which in oxides usually puts it 0.2 to 0.7 eV under the highest, and with nitrogen can put it further. Its conduction edge passes over up to as many empty levels that are spread over fewer than ten atoms.", "run_times": ["r²SCAN and HSE06 on the channel's crystal (8 atoms): 8 s on 16 vCPUs (Intel Xeon).", "melt, quench and vibrations of the glass with PET-MAD, 6 runs (110 atoms): 1,594 to 2,235 s each on 4 vCPUs (AMD EPYC).", "r²SCAN relaxation of the glass in the DFT code, 6 runs (110 atoms): 132 to 493 s each on 16 vCPUs (AMD EPYC, Intel Xeon).", "levels of the glass in the DFT code, once with HSE06 and twice with dielectric-dependent PBE0, 6 runs (110 atoms): 408 to 631 s each on 16 vCPUs (AMD EPYC, Intel Xeon).", "melt and quench of the insulator on the channel with PET-MAD, 10 runs (288 atoms): 636 to 1,786 s each on 16 vCPUs (AMD EPYC, Intel Xeon).", "r²SCAN relaxation of the stack in the DFT code, 10 runs (384 atoms): 231 to 625 s each on 16 vCPUs (AMD EPYC, Intel Xeon)."]}